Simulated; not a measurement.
{"formula": "CaGaAlS4", "space_group": "Cmcm", "property": "band gap under pressure", "method": {"name": "r²SCAN, from cells of slightly less and more volume with the shape and atoms relaxed, at 0 K", "program": "dft", "known_error": "In our tests of r²SCAN on nine mostly stiff crystals without moments, the gap's dE/d ln V was on average 1.0 eV from the measured one and its dE/dP 7 meV per GPa, though a soft crystal's error per GPa can be many times that."}, "notes": ["The remaining notes are on the crystal's structure and ground state.", "The gap in r²SCAN is typically 20 to 30% too narrow, by our tests."], "caution": "Some of these results are doubtful; see the notes after them.", "structure": {"cell": {"a": 7.548, "b": 11.313, "c": 7.469}, "sites": [["Ca", "4a", 0, 0, 0], ["Ga", "4c", 0, 0.3591, 0.25], ["Al", "4c", 0, 0.6378, 0.25], ["S", "8f", 0, 0.2481, 0.5028], ["S", "8g", 0.2218, 0.5009, 0.25]], "relaxed_in": "r²SCAN", "starting_structure": "a calculated one from the Alexandria database"}, "values": {"gap_slope_with_pressure_meV_per_GPa": -17.2, "gap_slope_with_log_volume_eV": 1.03, "least_direct_gap_slope_with_log_volume_eV": 0.97, "hydrostatic_bulk_modulus_GPa": 59.7}, "ground_state": {"method": "r²SCAN", "program": "dft", "energy_above_hull_meV_per_atom": 54, "band_gap_eV": 2.06, "magnetic_order": "none"}, "notes_on_the_results": {"notes": ["With 2% less and more volume (steps of 0.02 in ln V), and the shape and atoms relaxed, the pressure changes by +1.25 and −1.14 GPa, which is a bulk modulus of 59.7 GPa. Each 1% of volume changes a by 0.42%, b by 0.30% and c by 0.28%.", "The r²SCAN gap changes by −22 meV when squeezed and by +20 meV when stretched, so dE/d ln V is 1.03 eV and dE/dP is −17.2 meV per GPa.", "The least direct gap changes by −20 meV when squeezed and by +19 meV when stretched, so its dE/d ln V is 0.97 eV and its dE/dP is −16.3 meV per GPa.", "A slope of under 1 eV in the volume is within the method's error, so even its sign is unsure."]}, "run_times": {"this_property": ["r²SCAN relaxation in a fixed cell, 6 runs (14 atoms, 128 k-points): from 10 s (3 steps) to 18 s (4 steps) on 16 vCPUs, summing to 78 s.", "r²SCAN single point with band energies, 3 runs (14 atoms, 36 k-points, bands at 36 k-points): 18 to 19 s each on 4 vCPUs (AMD EPYC), summing to 56 s.", "Together these used 25 vCPU-minutes."]}}